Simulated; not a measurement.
{"formula": "Mg3VCl8", "space_group": "R-3m", "property": "relaxed structure and formation energy", "method": {"name": "r²SCAN+U+rVV10 (U = 1 eV on V)", "program": "dft", "known_error": "On oxides and halides with a U in our tests, it missed measured formation enthalpies by 0.03 eV per atom and volumes by 2% on average. Its competing phases and elements may have used any of our builds. Put on one zero, their energies agreed within 0.13 meV per atom in nine of ten, but about one magnetic run in fifty ended in another state."}, "notes": ["A learned potential took the relaxation's first steps, and DFT finished it. No distortion of lower symmetry was looked for, except any that an order of spins or orbitals brings, so the crystal may be unstable against one.", "The hull is built from a list of measured and predicted phases of these elements, in the same method. Most of those were relaxed by a learned potential and then loosely by DFT, which in a few left the potential's cell as it was.", "The energies of the metals with a U, and of O₂, F₂ and Cl₂, each have a shift that is fitted to measured formation enthalpies.", "A label such as Cl1 counts that element's sites, in the structure's order.", "The formation energy is relative to hcp Mg, V's fitted energy and Cl₂'s fitted energy.", "Its gap is called direct or indirect in the zone of the magnetic cell, which is twice as large as the crystal's primitive cell and folds its bands.", "In our tests on five chlorides and bromides, the gap in r²SCAN with a U was up to 1.5 eV too narrow.", "r²SCAN+U+rVV10 can choose the wrong magnetic order, or give one to a crystal that really has none."], "structure": {"cell": {"a": 7.239, "c": 17.478}, "sites": [["Mg", "9d", 0.5, 0, 0.5], ["V", "3b", 0, 0, 0.5], ["Cl", "6c", 0, 0, 0.245], ["Cl", "18h", 0.1666, 0.8334, 0.5783]], "relaxed_in": "r²SCAN+U+rVV10 (U = 1 eV on V)", "before_relaxation": {"source": "a calculated one from the Alexandria database", "space_group": "C2/m", "cell": {"a": 12.662, "b": 7.309, "c": 7.78, "beta": 123.67}, "sites": [["Mg", "2a", 0, 0, 0], ["Mg", "4e", 0.25, 0.25, 0], ["V", "2b", 0, 0.5, 0], ["Cl", "4i", 0.2391, 0, 0.2126], ["Cl", "4i", 0.263, 0, 0.7887], ["Cl", "8j", 0.0105, 0.2525, 0.7887]]}}, "values": {"formation_energy_eV_per_atom": -2.021, "energy_above_hull_meV_per_atom": 0, "band_gap_eV": 3.4, "gap_is_direct": true, "least_direct_gap_eV": 3.4, "density_g_per_cm3": 2.56, "volume_Å3_per_atom": 22.03, "magnetic_order": "antiferromagnetic", "kind_of_order_is_decided_in_this_method": true, "net_moment_μB_per_formula_unit": 0.0, "dimensions_of_bonding": 2, "is_polar": false, "nearest_neighbours_Å": {"Mg–Cl": 2.5, "V–Cl": 2.5}, "neighbours": {"Mg": "6 Cl at 2.50 Å [MgCl₆ octahedron]", "V": "6 Cl at 2.50 Å [VCl₆ octahedron]", "Cl1": "3 Mg at 2.50 Å", "Cl2": "1 V at 2.50 Å and 2 Mg at 2.50 Å"}, "shortest_distances_of_other_pairs_Å": {"Mg–Mg": 3.62, "Mg–V": 3.62}, "lowest_mixture_of_other_formulas": [{"formula": "MgCl2", "space_group": "R-3m", "share_of_atoms": 0.75, "formation_energy_eV_per_atom": -2.155, "structure_is_from": "the Materials Project"}, {"formula": "VCl2", "space_group": "P-3m1", "share_of_atoms": 0.25, "formation_energy_eV_per_atom": -1.623, "structure_is_from": "the Materials Project"}], "energy_above_that_mixture_meV_per_atom": 0}, "notes_on_the_results": {"notes": ["The crystal's relaxation began in space group C2/m with 12 atoms in the primitive cell, and ended within 0.03 Å of the higher symmetry of space group R-3m.", "Through its 6 Cl, Mg shares edges with 4 Mg and 2 V. Through its 6 Cl, V shares edges with 6 Mg.", "The strongest bonds, judged by their lengths, form layers, and the shortest contact between those is Cl–Cl at 3.73 Å.", "No other structure of this formula was found to lie lower.", "The spins lie 7.2 Å or more apart and hardly couple, so they would be paramagnetic at all but the lowest temperatures.", "Occupations of the d shells' natural orbitals, out of 1 for each spin, with U = 1 eV on V: V, majority 0.99 × 3, 0.16 × 2 and minority 0.13 × 2, 0.03 × 3."]}, "run_times": {"relaxation_and_ground_state": ["The learned potential PET-OMat, first guess at the structure, which DFT may not use (12 atoms): 9 s on 4 vCPUs (AMD EPYC).", "r²SCAN+U+rVV10 single point, 6 runs: from 10 s (12 atoms, 24 k-points, light settings) to 16 s (24 atoms, 12 k-points, spin-polarised, light settings) on 4 vCPUs (AMD EPYC), summing to 76 s.", "r²SCAN+U+rVV10 single point, 7 runs (spin-polarised, light settings): from 5 s (24 atoms, 15 k-points) to 11 s (24 atoms, 32 k-points) on 16 vCPUs, summing to 57 s.", "r²SCAN+U+rVV10 relaxation, 5 runs (spin-polarised): from 8 s (12 atoms, 48 k-points, 2 steps) to 18 s (24 atoms, 72 k-points, 2 steps) on 16 vCPUs (AMD EPYC), summing to 70 s.", "r²SCAN+U+rVV10 single point with band energies, 2 runs (24 atoms, 72 k-points, spin-polarised): 19 s (bands at 20 k-points) and 26 s (bands at 55 k-points) on 16 vCPUs (AMD EPYC).", "Together these used 52 vCPU-minutes."]}}